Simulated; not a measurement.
{"fragment": "SiH2OCH3", "formula": "SiCH5O", "face": "HfSi(210)", "about": "Part of a network of reactions for the thermal atomic layer deposition of HfSi on itself. The slab was cut from the crystal at rev-vdW-DF2's lattice (a = 6.878, b = 3.778, c = 5.234 Å), and is 6.0 Å thick, with its lowest 42% of atoms held and Si outermost. In rev-vdW-DF2 it had the lowest surface energy of 39 endings of 9 low-index faces that aren't polar, each in its smallest cell, at chemical potentials midway between those of the film's equilibria with its two neighbouring solids. In rev-vdW-DF2's tests of this slab with Cl, CO and an adatom, a finer k-mesh than the energies' moved an energy of adsorption by up to 0.004 eV (0.2%), a wider cell (where the site was the same) by 0.009 eV (0.5%), and more held layers by 0.07 eV (4.1%), where the percentages are of those energies' mean size.", "method": "Plane-wave PAW DFT. rev-vdW-DF2 made the structures and vibrations, from starts that learned potentials proposed, and r²SCAN+rVV10, optB88-vdW and RPBE are single points on those structures. optB88-vdW is close kin to rev-vdW-DF2, so their agreement shows little, and RPBE has no dispersion, so it binds large fragments too weakly. A star marks what is adsorbed. Each fragment is alone in its cell on a clean face, where a film that grows is crowded and rough. Energies are electronic, with no zero-point energy unless they say so. The slab is Hf24Si24, with its lowest 20 atoms held, in a cell of 1.07 nm² by 22.5 Å, with a dipole correction. Its k-mesh is 2×2 shifted for structures and 3×3 for energies, which are extrapolated from a Gaussian smearing of 0.2 eV. Each energy had a search for lower electronic states. rev-vdW-DF2's also tested for a magnet, and the other methods have spin only where it found one. Free molecules and solids were relaxed in rev-vdW-DF2 too, in cells and meshes of their own, and each method has one cutoff for them and the slab. Atoms count as bonded within 1.22 times the sum of their covalent radii plus 0.1 Å, and hollows of different stacking aren't told apart. Wavenumbers are with the slab held still, so by the reduced mass the stretch of a bond to one of its atoms is too low, by up to about half where that atom is much the lighter.", "search": "The learned potential PET-MAD relaxed 112 starts, which were made by docking it at random sites. It then tried 64 changes to the lowest. Another learned potential relaxed 144 more starts. DFT relaxed 5 of the proposed structures.", "known_errors": ["Against 9 binding energies of H, O and small molecules on Ru, Rh and Ir, derived from measurements, the mean absolute error was 0.33 eV (29% of the mean size) in rev-vdW-DF2, 0.49 (43%) in r²SCAN+rVV10, 0.33 (29%) in optB88-vdW and 0.29 (25%) in RPBE. In rev-vdW-DF2, all of them were too strong. RPBE's error is mostly that of NH₃ and two alkanes, which it binds too weakly or not at all. In rev-vdW-DF2, 7 differences between them of over 0.2 eV (0.61 on average) were 25% off, and 100% had the right sign. So rev-vdW-DF2 missed our pass mark (0.2 eV and 25%, with differences under 50% off and 85% right in sign). Trends between faces are barely tested. No measured case had a halogen, a precursor or a large ligand, or was on Mo or a compound.", "A random 75 early fragments were searched again, about three times as hard and from another seed. In rev-vdW-DF2 that found a state over 0.1 eV lower (3% of a mean formation energy) in 6 of them, by at most 0.8 eV. The larger ones among them had had about 50 to 65 starts on PET-MAD, where later ones have 112."], "first_starts_that_became_something_else_on_PET-MAD": {"CH3O* + SiH2*": 4, "SiHOCH3* + H*": 2}, "formation_energy_eV": {"reaction": "CH4(g) + H2O(g) + SiH4(g) → SiH2OCH3* + 2.5 H2(g)", "rev-vdW-DF2": -1.03, "r²SCAN+rVV10": -1.05, "optB88-vdW": -1.05, "RPBE": 0.15, "range": "1.20 eV, 146% of their mean size (0.02 eV without RPBE)", "signs": "differ, but only by RPBE's"}, "in_rev-vdW-DF2": {"bonded": "O to 1 Hf; Si to 2 Hf and 1 Si; H to 1 Hf", "bonds_to_the_slab_Å": {"O5–Hf(s)": [2.25], "Si6–Si(s)": [2.33], "Si6–Hf(s)": [2.78, 3.0], "H7–Hf(s)": [2.09]}, "own_bonds_Å": {"C1–H2": 1.1, "C1–H3": 1.1, "C1–H4": 1.1, "C1–O5": 1.45, "O5–Si6": 1.74, "Si6–H7": 1.58, "Si6–H8": 1.5}, "bader_charge_e": -0.52, "bader_charges_e": {"C1": 0.44, "H2": 0.02, "H3": 0.03, "H4": 0.04, "O5": -1.36, "Si6": 1.61, "H7": -0.68, "H8": -0.63}, "work_function_eV": {"clean": 4.4, "with_it": 3.73}, "d_band_centre_of_the_bonded_atoms_when_clean_eV": 1.42, "largest_move_of_a_slab_atom_Å": 0.18, "wavenumbers_cm-1": "82 112 137 157 180 240 272 360 528 600 603 764 985 1134 1155 1175 1417 1430 1443 1622 2117 2927 3004 3038", "poses_and_their_eV_above_it_on_the_structures_mesh": [["O to 1 Hf; Si to 2 Hf and 1 Si; H to 1 Hf", 0.0], ["O to 1 Hf; Si to 3 Hf; H to 1 Hf", 0.02], ["O to 1 Hf; Si to 2 Hf and 1 Si; H to 1 Hf", 0.05], ["O to 1 Hf; Si to 2 Hf", 0.09], ["O to 1 Hf; Si to 3 Hf; H to 1 Hf", 0.12]], "structure_Å": "C1 0.00 0.00 2.78; H2 0.42 0.24 3.77; H3 -0.73 0.77 2.47; H4 -0.49 -0.98 2.81; O5 1.07 -0.08 1.82; Si6 2.20 1.22 1.57; H7 1.31 2.47 1.22; H8 2.72 1.54 2.93; Hf(s) 1.01 -0.79 -0.32; Hf(s) 1.67 2.52 -0.83; Si(s) 3.58 0.26 -0.05"}, "run_times": ["a search for a fragment's poses with the learned potential PET-MAD (56 atoms): 311 s on 16 vCPUs (AMD EPYC).", "relaxations with a learned potential, and not DFT (56 atoms): 40 s on one shared H100.", "rev-vdW-DF2 relaxation of a slab, 6 runs (48 to 56 atoms): 69 to 206 s each on 16 vCPUs (AMD EPYC, Intel Xeon).", "rev-vdW-DF2 single point on a slab, with a search for lower electronic states, 4 runs (48 to 56 atoms): 25 to 682 s each on 16 vCPUs (Intel Xeon).", "r²SCAN+rVV10 single point on a slab, with a search for lower electronic states, 2 runs (48 to 56 atoms): 90 to 236 s each on 16 vCPUs (AMD EPYC, Intel Xeon).", "optB88-vdW single point on a slab, with a search for lower electronic states, 2 runs (48 to 56 atoms): 50 to 111 s each on 16 vCPUs (AMD EPYC, Intel Xeon).", "RPBE single point on a slab, with a search for lower electronic states, 2 runs (48 to 56 atoms): 24 to 34 s each on 16 vCPUs (AMD EPYC).", "rev-vdW-DF2 force constants of an adsorbate by finite differences in the DFT code, 2 runs (56 atoms): 225 to 338 s each on 16 vCPUs (AMD EPYC, Intel Xeon)."]}